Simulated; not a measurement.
{"material": "amorphous SiO₂/largely crystalline HfO₂ with an oxide layer of Sm, at 3.6×10¹⁴ cations/cm²", "family": "thinner and thicker dipole layers between amorphous silica and largely crystalline hafnia", "design": {"dopant": "Sm", "codopant": null, "share": 50, "cations": 4}, "added_cations_1e14_per_cm2": {"Sm": 3.63}, "method": "Learned potentials made this structure. NEP89 quenched the two films, and PET-MAD relaxed them, and then, with every mass set to 25 u, melted the middle of the stack at 5000 K, held it at 3200 K for 4.5 ps, cooled it to 1400 K in 9 ps and then to 100 K, and relaxed it. r²SCAN in our DFT code at 500 eV (PAW, Γ point, dipole correction) then relaxed it for up to 12 steps, towards 0.12 eV/Å. Atoms tagged 0 stayed where the potentials put them, and those tagged 2 moved as one body. The undoped stacks' and crystalline oxides' values were calculated beforehand in our DFT code, with the same PAW files. A threshold shift is the vacuum step of a blank, which is the same stack with a layer of HfO₂, less this stack's. The learned potential is poor for open 4f shells, so it melted Y in place of Sm, and only the DFT relaxation tells the two apart. There Sm is trivalent, with its 4f electrons held in the core, so their levels are left out of the gap. The blank's layer has as many cations as this one. What HSE06 adds to the blank is taken from a blank with eight. No cell was tested for whether bonds still join the silica to the hafnia.", "check_against_measurements": "At this dose the method failed its check. With La, Al and Y, mean shifts from the blank were 0.165 V off, where predicting no shift gives 0.166, though the three came out in the measured order. From the stack with no layer, which wasn't the check's zero, they were 0.05 V off. The measured values were interpolated or scaled from other doses, and the other elements and quantities are unchecked at this one. No measured shift was compared for Sm.", "limits": "There is no silicon channel, gate metal or fixed charge, and the layer was put at the interface by hand. The potentials have no explicit long-range electrostatics. PET-MAD's energies favour large dipoles more than r²SCAN's do, so it probably exaggerates differences between layers. The slab's free faces can set its gap. The melt's height is fixed by an assumed volume for each oxide, which the added thickness mostly repeats.", "note": "This is one small glass. Its step scatters from glass to glass by 0.6 to 1.2 V, depending on the layer, so only the mean of many is a prediction. A state's shares are as our DFT code divides it among the atoms, and another division would give other shares.", "caution": "Some of these results are doubtful; see the notes after them.", "zero_of_the_shifts": "The blank only adds HfO₂ to HfO₂, which should shift nothing, yet its vacuum step lies 0.21 ± 0.05 V from that of the stack with no layer, for an unknown cause. So the zero of these shifts is unsure by about that much, and those from the blank were mostly more negative than the measured ones.", "threshold_shift_of_all_cells_V": {"mean": -0.344, "standard_error": 0.074, "cells": 128, "mean_from_the_stack_with_no_layer": -0.13}, "r2SCAN": {"vacuum_step_hafnia_less_silica_eV": -2.213, "slab_gap_eV": 3.943, "highest_filled_state_shares": {"Si": 0.03, "O": 0.93, "Hf": 0.02, "Sm": 0.02}, "lowest_empty_state_shares": {"Si": 0.0, "O": 0.4, "Hf": 0.6, "Sm": 0.0}, "threshold_shift_V": 0.241, "largest_force_left_eV_per_angstrom": 0.11, "dopants": {"Sm": {"effective_coordination_number": 5.16, "oxygen_bond_angstrom": 2.301, "share_of_its_oxygens_on_Si": 0.57, "share_of_its_oxygens_on_Hf": 0.67}}, "Si_O_Si_bridges": 42, "oxygens_on_one_Si": 13, "O_O_bonds": 0}, "structure_from_the_learned_potentials": {"cell_angstrom": [10.5, 10.5, 28.0], "elements": "Si O O O O O Si Si Si O O Si O O O O Si O Si O O Si Si O O O Si O O Si O O Si Si O Si O Si O O Si Si Si O O O O O Si O O O O O O O O O Si O O O Si O Si O Si O O O Si O Hf Hf Hf O O O O O O O O O O O O Hf Hf Hf O O Hf Hf Hf O Hf Hf O Hf Hf O O O O O Hf O O O Hf Hf O Hf O O O Hf O Hf O O O O O O O O Hf O O O O O O Hf Hf Hf O Hf O O O O Sm O O O Sm Sm O Sm O O", "tags": "1110001011101001010110000001010001111000110010010101001010110110100101012222112221122111111211222121212111221111211122122111122222122121222111221111111111", "positions_angstrom": [[9.692, 6.483, 11.036], [8.943, 5.602, 9.881], [3.624, 10.429, 9.095], [1.648, 9.165, 5.612], [3.771, 7.743, 5.234], [7.476, 1.032, 5.875], [2.573, 2.454, 12.004], [8.667, 5.42, 8.288], [8.604, 5.244, 13.739], [2.639, 0.935, 12.398], [6.164, 3.565, 11.262], [5.131, 8.196, 6.021], [9.989, 8.065, 10.749], [7.151, 5.95, 8.168], [3.136, 3.356, 7.177], [4.011, 7.647, 16.826], [9.757, 3.975, 6.266], [8.914, 6.184, 12.447], [4.71, 3.02, 7.149], [3.752, 2.76, 10.931], [1.928, 4.476, 9.234], [0.182, 9.459, 6.228], [2.316, 7.725, 5.93], [6.136, 0.165, 7.897], [9.752, 8.157, 5.891], [8.655, 4.036, 7.454], [6.038, 0.501, 6.338], [1.996, 9.259, 10.927], [9.465, 2.635, 5.46], [1.731, 4.732, 10.817], [4.958, 1.707, 6.211], [1.26, 6.576, 5.511], [10.224, 6.617, 6.076], [3.432, 9.201, 10.224], [7.921, 10.175, 17.138], [5.244, 2.631, 10.312], [8.18, 7.521, 16.931], [5.891, 5.716, 7.179], [1.317, 1.88, 8.479], [0.708, 3.971, 6.983], [5.286, 0.006, 9.33], [6.236, 3.509, 12.93], [0.189, 0.71, 8.638], [9.818, 6.382, 7.647], [6.17, 7.818, 15.606], [0.458, 9.828, 7.804], [9.933, 0.17, 5.512], [5.856, 1.139, 10.347], [9.016, 1.282, 6.228], [2.682, 3.279, 13.5], [6.062, 6.858, 6.005], [10.451, 0.196, 10.14], [9.345, 1.273, 7.849], [4.539, 5.926, 8.071], [3.446, 7.605, 9.856], [2.402, 7.455, 7.54], [9.9, 4.781, 14.665], [9.585, 5.311, 5.338], [0.372, 9.437, 11.12], [3.002, 5.31, 11.639], [4.741, 8.423, 7.592], [4.076, 8.968, 14.294], [7.925, 7.829, 15.23], [5.104, 2.772, 8.694], [4.756, 8.596, 15.66], [5.697, 9.625, 5.515], [1.774, 3.389, 8.048], [0.631, 5.811, 11.185], [5.662, 4.224, 6.58], [2.49, 1.211, 15.295], [3.788, 7.325, 8.347], [5.09, 9.319, 10.522], [4.404, 4.542, 22.326], [7.904, 9.794, 22.344], [6.154, 1.877, 21.229], [7.904, 0.762, 20.952], [2.738, 7.339, 19.07], [6.158, 2.099, 19.133], [6.156, 8.5, 22.713], [4.405, 3.288, 20.741], [7.908, 8.543, 20.759], [7.721, 6.151, 14.822], [9.879, 1.32, 15.351], [6.152, 5.689, 22.759], [6.151, 0.443, 22.765], [6.17, 4.58, 18.811], [2.629, 2.123, 19.061], [3.46, 5.116, 13.534], [4.395, 8.657, 18.679], [2.651, 6.006, 17.165], [9.701, 7.569, 15.076], [4.404, 0.761, 20.944], [9.867, 6.06, 16.413], [1.085, 3.443, 18.682], [4.404, 9.796, 22.341], [0.904, 0.762, 20.945], [0.904, 4.543, 22.332], [7.822, 3.461, 18.656], [4.406, 8.541, 20.758], [6.216, 0.818, 17.522], [7.903, 4.541, 22.33], [5.351, 4.746, 13.566], [2.654, 0.446, 22.762], [4.427, 4.91, 17.004], [4.787, 10.006, 16.573], [0.92, 7.206, 17.155], [2.656, 7.131, 21.238], [9.651, 3.25, 22.705], [0.97, 2.096, 17.207], [6.083, 9.897, 18.908], [4.442, 3.544, 18.564], [0.836, 8.679, 18.566], [9.657, 8.502, 22.715], [8.011, 8.734, 18.644], [0.838, 4.631, 16.982], [9.685, 9.986, 18.907], [7.905, 6.017, 20.946], [9.653, 1.88, 21.233], [6.153, 7.38, 18.937], [9.656, 7.133, 21.24], [2.656, 5.69, 22.759], [2.747, 9.843, 18.582], [9.643, 7.456, 19.135], [9.678, 2.414, 19.009], [2.681, 4.665, 18.788], [2.655, 3.25, 22.697], [0.9, 3.289, 20.747], [9.655, 0.445, 22.766], [2.654, 1.879, 21.228], [7.904, 3.29, 20.744], [1.282, 3.242, 11.399], [9.654, 5.69, 22.759], [0.906, 6.014, 20.945], [8.48, 4.948, 17.484], [0.904, 8.54, 20.758], [9.59, 0.916, 17.359], [0.904, 9.796, 22.34], [6.155, 7.132, 21.238], [6.153, 3.248, 22.698], [2.613, 0.857, 17.236], [4.438, 1.966, 17.23], [7.983, 9.231, 14.478], [4.406, 6.015, 20.941], [2.654, 8.502, 22.712], [6.374, 6.012, 17.14], [5.648, 2.125, 13.497], [0.099, 9.825, 12.623], [2.557, 5.77, 15.135], [4.08, 0.65, 13.921], [0.843, 2.891, 15.107], [0.736, 10.027, 16.93], [10.099, 9.713, 14.598], [7.781, 2.149, 17.161], [7.776, 3.915, 13.331]]}, "structure_after_r2SCAN": {"cell_angstrom": [10.5, 10.5, 28.0], "elements": "Si O O O O O Si Si Si O O Si O O O O Si O Si O O Si Si O O O Si O O Si O O Si Si O Si O Si O O Si Si Si O O O O O Si O O O O O O O O O Si O O O Si O Si O Si O O O Si O Hf Hf Hf O O O O O O O O O O O O Hf Hf Hf O O Hf Hf Hf O Hf Hf O Hf Hf O O O O O Hf O O O Hf Hf O Hf O O O Hf O Hf O O O O O O O O Hf O O O O O O Hf Hf Hf O Hf O O O O Sm O O O Sm Sm O Sm O O", "tags": "1110001011101001010110000001010001111000110010010101001010110110100101012222112221122111111211222121212111221111211122122111122222122121222111221111111111", "positions_angstrom": [[9.784, 6.461, 10.991], [8.972, 5.584, 9.881], [3.673, 10.484, 9.07], [1.648, 9.165, 5.612], [3.771, 7.743, 5.234], [7.476, 1.032, 5.875], [2.808, 2.452, 12.013], [8.667, 5.42, 8.288], [8.89, 5.207, 13.718], [2.854, 0.915, 12.353], [6.432, 3.587, 11.154], [5.131, 8.196, 6.021], [10.055, 8.037, 10.666], [7.151, 5.95, 8.168], [3.136, 3.356, 7.177], [4.416, 7.508, 16.815], [9.757, 3.975, 6.266], [9.1, 6.201, 12.453], [4.71, 3.02, 7.149], [3.976, 2.825, 10.973], [1.988, 4.428, 9.263], [0.182, 9.459, 6.228], [2.316, 7.725, 5.93], [6.136, 0.165, 7.897], [9.752, 8.157, 5.891], [8.655, 4.036, 7.454], [6.038, 0.501, 6.338], [2.01, 9.31, 10.827], [9.465, 2.635, 5.46], [1.845, 4.71, 10.844], [4.958, 1.707, 6.211], [1.26, 6.576, 5.511], [10.224, 6.617, 6.076], [3.461, 9.252, 10.181], [8.329, 10.103, 17.142], [5.426, 2.665, 10.278], [8.556, 7.466, 16.9], [5.891, 5.716, 7.179], [1.317, 1.88, 8.479], [0.708, 3.971, 6.983], [5.327, 0.048, 9.338], [6.55, 3.505, 12.817], [0.189, 0.71, 8.638], [9.818, 6.382, 7.647], [6.529, 7.774, 15.561], [0.458, 9.828, 7.804], [9.933, 0.17, 5.512], [5.993, 1.16, 10.316], [9.016, 1.282, 6.228], [3.033, 3.255, 13.486], [6.062, 6.858, 6.005], [10.408, 0.203, 10.124], [9.345, 1.273, 7.849], [4.539, 5.926, 8.071], [3.504, 7.648, 9.856], [2.402, 7.455, 7.54], [10.195, 4.749, 14.63], [9.585, 5.311, 5.338], [0.392, 9.426, 11.032], [3.104, 5.335, 11.652], [4.741, 8.423, 7.592], [4.365, 8.793, 14.289], [8.262, 7.759, 15.199], [5.104, 2.772, 8.694], [5.1, 8.494, 15.644], [5.697, 9.625, 5.515], [1.774, 3.389, 8.048], [0.717, 5.776, 11.127], [5.662, 4.224, 6.58], [2.885, 1.096, 15.259], [3.788, 7.325, 8.347], [5.085, 9.403, 10.573], [4.805, 4.458, 22.303], [8.305, 9.71, 22.321], [6.554, 1.793, 21.206], [8.305, 0.678, 20.929], [3.122, 7.249, 19.047], [6.553, 1.99, 19.114], [6.556, 8.416, 22.691], [4.806, 3.205, 20.718], [8.308, 8.459, 20.736], [8.002, 6.073, 14.822], [10.228, 1.284, 15.394], [6.552, 5.605, 22.736], [6.551, 0.359, 22.742], [6.525, 4.462, 18.781], [3.027, 2.036, 19.046], [3.756, 5.116, 13.48], [4.801, 8.56, 18.658], [3.0, 5.903, 17.175], [10.014, 7.451, 15.021], [4.805, 0.677, 20.921], [10.225, 6.019, 16.42], [1.472, 3.365, 18.672], [4.804, 9.712, 22.318], [1.304, 0.679, 20.922], [1.304, 4.459, 22.309], [8.199, 3.384, 18.633], [4.807, 8.457, 20.735], [6.601, 0.728, 17.494], [8.303, 4.457, 22.307], [5.642, 4.725, 13.453], [3.054, 0.362, 22.739], [4.718, 4.74, 16.971], [5.156, 9.894, 16.548], [1.308, 7.172, 17.101], [3.056, 7.048, 21.216], [10.051, 3.166, 22.682], [1.388, 2.037, 17.193], [6.466, 9.81, 18.877], [4.802, 3.423, 18.544], [1.248, 8.606, 18.547], [10.058, 8.418, 22.692], [8.404, 8.648, 18.619], [1.19, 4.587, 16.998], [10.089, 9.892, 18.901], [8.305, 5.933, 20.923], [10.054, 1.796, 21.21], [6.545, 7.293, 18.932], [10.056, 7.049, 21.217], [3.056, 5.606, 22.736], [3.161, 9.753, 18.561], [10.046, 7.352, 19.098], [10.065, 2.328, 18.994], [3.052, 4.58, 18.809], [3.056, 3.166, 22.674], [1.3, 3.206, 20.725], [10.056, 0.361, 22.743], [3.055, 1.795, 21.205], [8.304, 3.206, 20.721], [1.473, 3.228, 11.492], [10.054, 5.606, 22.737], [1.306, 5.93, 20.922], [8.864, 4.87, 17.478], [1.305, 8.456, 20.735], [9.981, 0.856, 17.365], [1.304, 9.712, 22.317], [6.555, 7.048, 21.215], [6.553, 3.164, 22.676], [2.994, 0.76, 17.195], [4.834, 1.859, 17.201], [8.314, 9.181, 14.487], [4.806, 5.931, 20.918], [3.055, 8.418, 22.689], [6.698, 5.892, 17.043], [6.013, 2.102, 13.37], [0.177, 9.822, 12.532], [2.883, 5.657, 15.134], [4.471, 0.532, 13.776], [1.207, 2.903, 15.069], [1.152, 9.978, 16.951], [10.485, 9.654, 14.591], [8.151, 2.08, 17.14], [8.087, 3.883, 13.25]]}, "notes_on_the_results": {"known_limit": "Where our DFT code holds a lanthanide's 4f shell in the core, it uses pslibrary's PAW files with an added f projector. That projector was set by agreement with VASP, so a repeat in VASP isn't wholly independent. "}, "run_times": ["melt and quench of 2 cells with the learned potential PET-MAD, 64 runs (154 atoms): 2,962 to 6,970 s each on 4 vCPUs (AMD EPYC).", "r²SCAN relaxation in our DFT code, 128 runs (154 atoms): 125 to 928 s each on 16 vCPUs (AMD EPYC, Intel Xeon).", "HSE06 single point in our DFT code, 4 runs (154 atoms): 391 to 704 s each on 16 vCPUs (AMD EPYC, Intel Xeon)."]}